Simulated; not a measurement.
{"property": "hyperfine couplings of a paramagnetic defect, as ESR and ENDOR would see them", "host": "germanium", "formula": "Ge", "defect": "As on a site of Ge next to Bi on a site of Ge", "symbol": "As_Ge–Bi_Ge", "charge": 1, "spin_S": "1/2", "method": "Every coupling is calculated by DFT, and not measured, in the plane-wave PAW program VASP 6.6.1 (a patched build), with the tensors as in Szász, Hornos, Marsman and Gali (Phys. Rev. B 88, 075202). Each is under its method's name: the screened hybrid HSE06; DD-PBE0, an unscreened hybrid with a share of 1/ε∞ = 0.065 of exact exchange (with ε∞ from HSE06 in our DFT code); the meta-GGA r²SCAN; or the GGA PBEsol. With less exact exchange a trapped carrier tends to spread further. The cell has 216 sites, on the measured lattice (at 298 K, doi:10.1107/S0021889875010965), with one mean-value k-point, a cutoff of 400 eV and the PAW files As_GW, Bi_d and Ge_GW. The starting structure and the spin came from an earlier search over sites, shapes and spins, in r²SCAN and HSE06 in our DFT code. HSE06 relaxed it at that spin, aiming at forces under 0.05 eV/Å. Each method was then made self-consistent at that one structure and spin, from HSE06's orbitals. To show the one k-point's error, which is probably smaller in the hybrids, PBEsol was also run on a 2×2×2 Monkhorst–Pack mesh. It leaves out the frozen core's polarisation at As, Bi and Ge. No quadrupole coupling is given for Bi and Ge, as the field gradient there depends too much on the PAW file or on spin–orbit coupling. The calculation is scalar-relativistic, with no spin–orbit coupling, and so has no g shift and no orbital term. It has no vibrations either. Nuclear spins, moments and abundances are from EasySpin's table, after Stone (IAEA INDC(NDS)-0658 and 0650).", "lab_check": "For nuclei other than transition-metal guests' own, the method passed its check against 73 measured couplings of 45 centres: HSE06's median error in a coupling's size was 7%, with 65 within 30%. DD-PBE0's was 7%, r²SCAN's 10% and PBEsol's 19%. HSE06's median error in 16 measured quadrupole couplings' sizes was 8%, and 58 of 71 centres had the point group of their source's model. Signs weren't checked, and many of the measured values were read from abstracts or from others' tables. Another 8 measured centres have no finished calculation.", "known_error": "In tests in HSE06 on a few centres, the largest coupling of the atom with the most spin changed by up to 7% in a cell twice as large (5 centres, in SiC, AlN, Si₃N₄ and HfO₂), by up to 3% with a higher cutoff and finer grids (9 centres), and by under 1% when relaxed further (10). In the first two of those tests, weaker couplings changed by up to 11% and 6%. All of those were at the Γ point. For five more centres in smaller cells of InGaZnO₄, In₂O₃ and ZnO, three of them at a mean-value point, the higher cutoff and finer grids changed none by over 4%. In narrower gaps the spin reaches further, and the errors are larger: for Se⁺ in Si, in PBEsol, 512 sites on a mesh changed the nearest Si's coupling by about 20%, and a weaker one by over a factor of two. Each PAW file was tested on a few small radicals or free ions, against all-electron X2C in PySCF in the same functional, with the coupling's operator by our own code. Each isotope below has VASP's error in a for the worst test with s-like spin, and for the worst with pure p or d spin, whose a comes from polarisation alone, where there was such a test. Those errors are percentages of the all-electron HSE06 value, and a positive one lies on the side away from zero. With p or d spin, much of r²SCAN's and PBEsol's difference from HSE06 in a is this error in the core's treatment, so b and the atoms' spins compare the functionals more fairly. The field gradients weren't tested in that way. Quadrupole couplings of B, Zn, Ga, Ge and In may be somewhat off. Searching 61 defects again, with three times the random moves, found a lower state at 7 of their 183 stable charges (4%).", "definitions": "Couplings are for H = S·A·I, with the state's whole spin S, and include the sign of the isotope's magnetic moment. The isotropic part a is the contact term. The axial part b is half of the dipolar principal value of largest size, so an axial tensor has a + 2b along its axis and a − b across it. At g = 2, 28.0 MHz splits a line by 1 mT. Vzz is the electric field gradient's principal value of largest size, and η is |Vxx − Vyy|/|Vzz|. In the methods other than HSE06, b and Vzz are from the principal values whose axes lie nearest to HSE06's. An atom's spin is the net spin, in electrons, of all the space that is nearer to it than to any other atom, so a vacancy's is shared among its neighbours. The parts by angular momentum are those within its PAW sphere, which misses much of a diffuse orbital and can take in some of a neighbour's. Places are in Å from the defect's middle. They and the axes are in the Cartesian frame of the primitive cell below. A small v is a vacancy.", "notes": ["In the search this charge was never the lowest, at any Fermi level in the gap, so it would be seen only out of equilibrium, as after light or irradiation.", "In HSE06 18% of the net spin lies on the half of the cell's atoms that are furthest from the defect and from its main spins, so its couplings probably depend on the cell's size.", "In HSE06, DD-PBE0, r²SCAN and PBEsol the spin has clearly less symmetry than the point group given, so the values there are means over unlike nuclei or directions.", "In PBEsol on the mesh a level is partly filled, or a filled one lies above an empty one, so there the state isn't a gapped ground state at this spin."], "structure_in_HSE06": {"in_words": "One As lies 0.31 Å from a 4-fold site of Ge, with 3 Ge at 2.46 to 2.47 Å and 1 Bi at 2.78 Å. One Bi lies on a 4-fold site of Ge, with 3 Ge at 2.69 to 2.70 Å and 1 As at 2.78 Å. Those two atoms are 2.78 Å apart.", "atoms_as_element_x_y_z_spin": ["As 0.82 -0.79 0.79 0.17", "Bi -0.82 0.79 -0.79 0.11", "Ge 2.13 0.79 2.13 0.02", "Ge 2.13 -2.13 -0.79 0.02", "Ge -0.79 -2.12 2.12 0.02", "Ge -2.36 2.37 0.74 0.08", "Ge -2.36 -0.74 -2.37 0.08", "Ge 0.74 2.35 -2.35 0.08"]}, "spin_on_all_atoms_by_element": {"HSE06": {"As": 0.17, "Bi": 0.11, "Ge": 0.72}, "DD-PBE0": {"As": 0.11, "Bi": 0.08, "Ge": 0.81}, "r²SCAN": {"As": 0.15, "Bi": 0.09, "Ge": 0.76}, "PBEsol": {"As": 0.09, "Bi": 0.07, "Ge": 0.85}, "PBEsol on the mesh": {"As": 0.08, "Bi": 0.05, "Ge": 0.87}}, "isotopes": {"²⁰⁹Bi": {"I": "9/2", "γ/2π_MHz/T": 6.962, "Q_barn": -0.516, "natural_abundance_percent": 100.0, "tests_on_radicals": {"with s-like spin": {"all_electron_a_in_HSE06_MHz": 4787, "VASP's_error_percent": {"HSE06": 11, "r²SCAN": 16, "PBEsol": 15}}, "with pure p spin": {"all_electron_a_in_HSE06_MHz": -1416, "VASP's_error_percent": {"HSE06": 11, "r²SCAN": 11, "PBEsol": 9}}, "VASP's_error_in_b_in_HSE06_percent": 3}}, "⁷⁵As": {"I": "3/2", "γ/2π_MHz/T": 7.315, "Q_barn": 0.314, "natural_abundance_percent": 100.0, "tests_on_radicals": {"with s-like spin": {"all_electron_a_in_HSE06_MHz": 1127, "VASP's_error_percent": {"HSE06": 2, "r²SCAN": -3, "PBEsol": 3}}, "with pure p spin": {"all_electron_a_in_HSE06_MHz": -25.0, "VASP's_error_percent": {"HSE06": 43, "r²SCAN": 218, "PBEsol": -30}}, "VASP's_error_in_b_in_HSE06_percent": 1}}, "⁷³Ge": {"I": "9/2", "γ/2π_MHz/T": -1.49, "Q_barn": -0.19, "natural_abundance_percent": 7.73, "tests_on_radicals": {"with s-like spin": {"all_electron_a_in_HSE06_MHz": -209, "VASP's_error_percent": {"HSE06": 1, "r²SCAN": -2, "PBEsol": 1}}, "with pure p spin": {"all_electron_a_in_HSE06_MHz": -60.2, "VASP's_error_percent": {"HSE06": -3, "r²SCAN": -14, "PBEsol": 0}}, "VASP's_error_in_b_in_HSE06_percent": 1}}}, "about_the_shells": "No symmetry was imposed on the runs. The approximate point group has those of the crystal's operations that keep the nearby atoms within 0.07 Å (0.2 Å in a flexible network, if its bonds match), and the main spins and their couplings within 15%, in HSE06 or on a mesh if one was run. Spins and tensors are averaged over it, since the supercell and its k-point often have less symmetry than the defect. Where they split like nuclei by more than that, the group found is too low. A shell is the nuclei of one element that lie about as far from the defect's middle and whose principal values match within about 5% of the largest, by symmetry or by chance. Its values are their mean, and its place, neighbours and axis are those of one of them. Only the defect's own atoms, those with the most spin and the most strongly coupled are given, and none that lies nearly as close to the defect's image in the next cell. The values are for one frozen structure, whose spin can be gathered on fewer atoms than ESR finds. A real centre that hops or tunnels between like distortions shows their average, and one on another of the host's sites may differ.", "approximate_point_group": "C3v", "shells": [{"nucleus": "²⁰⁹Bi", "count": 1, "role": "the defect's own", "place_Å": "-0.82 0.79 -0.79", "from_the_nearest_atom_with_the_most_spin_Å": 2.78, "neighbours": "3 Ge at 2.69 to 2.70 Å and 1 As at 2.78 Å", "spin_on_each_atom": {"HSE06": 0.109, "DD-PBE0": 0.08, "r²SCAN": 0.09, "PBEsol": 0.065, "PBEsol on the mesh": 0.053}, "spin_in_its_sphere_in_HSE06": {"s": 0.055, "p": 0.027, "d": 0.002}, "isotropic_a_MHz": {"HSE06": 6459, "DD-PBE0": 4309, "r²SCAN": 5933, "PBEsol": 3205, "PBEsol on the mesh": 2966}, "axial_b_MHz": {"HSE06": 82.5, "DD-PBE0": 56.5, "r²SCAN": 72.1, "PBEsol": 43.3, "PBEsol on the mesh": 34.3}, "principal_values_in_HSE06_MHz": [6624, 6377, 6377], "axis_of_b_in_HSE06": "0.58 -0.58 0.58"}, {"nucleus": "⁷⁵As", "count": 1, "role": "the defect's own and the one with the most spin in HSE06", "place_Å": "0.82 -0.79 0.79", "neighbours": "3 Ge at 2.46 to 2.47 Å and 1 Bi at 2.78 Å", "spin_on_each_atom": {"HSE06": 0.172, "DD-PBE0": 0.114, "r²SCAN": 0.153, "PBEsol": 0.087, "PBEsol on the mesh": 0.076}, "spin_in_its_sphere_in_HSE06": {"s": 0.029, "p": 0.077, "d": 0.001}, "isotropic_a_MHz": {"HSE06": 667, "DD-PBE0": 492, "r²SCAN": 601, "PBEsol": 398, "PBEsol on the mesh": 320}, "axial_b_MHz": {"HSE06": 51.0, "DD-PBE0": 32.5, "r²SCAN": 45.7, "PBEsol": 23.7, "PBEsol on the mesh": 21.5}, "principal_values_in_HSE06_MHz": [769, 616, 616], "axis_of_b_in_HSE06": "0.58 -0.58 0.58", "quadrupole_coupling_eQVzz/h_MHz": {"PBEsol": 20.1, "PBEsol on the mesh": 27.8}, "η_in_HSE06": 0.0}, {"nucleus": "⁷³Ge", "count": 3, "place_Å": "-2.36 -0.74 -2.37", "from_the_nearest_atom_with_the_most_spin_Å": 4.49, "neighbours": "3 Ge at 2.42 to 2.44 Å and 1 Bi at 2.69 Å", "spin_on_each_atom": {"HSE06": 0.075, "DD-PBE0": 0.054, "r²SCAN": 0.071, "PBEsol": 0.041, "PBEsol on the mesh": 0.038}, "spin_in_its_sphere_in_HSE06": {"s": 0.004, "p": 0.035}, "isotropic_a_MHz": {"HSE06": -12.1, "DD-PBE0": -10.5, "r²SCAN": -12.7, "PBEsol": -9.78, "PBEsol on the mesh": -10.3}, "axial_b_MHz": {"HSE06": -3.6, "DD-PBE0": -2.52, "r²SCAN": -3.46, "PBEsol": -1.89, "PBEsol on the mesh": -1.72}, "principal_values_in_HSE06_MHz": [-19.3, -8.63, -8.33], "axis_of_b_in_HSE06": "0.58 0.58 0.58"}, {"nucleus": "⁷³Ge", "count": 3, "place_Å": "0.63 5.06 -5.06", "from_the_nearest_atom_with_the_most_spin_Å": 8.28, "neighbours": "4 Ge at 2.44 to 2.45 Å", "spin_on_each_atom": {"HSE06": 0.015, "DD-PBE0": 0.013, "r²SCAN": 0.015, "PBEsol": 0.011, "PBEsol on the mesh": 0.009}, "spin_in_its_sphere_in_HSE06": {"s": 0.004, "p": 0.005}, "isotropic_a_MHz": {"HSE06": -15.6, "DD-PBE0": -14.9, "r²SCAN": -15.6, "PBEsol": -13.9, "PBEsol on the mesh": -11.6}, "axial_b_MHz": {"HSE06": -0.56, "DD-PBE0": -0.37, "r²SCAN": -0.53, "PBEsol": -0.27, "PBEsol on the mesh": -0.21}, "principal_values_in_HSE06_MHz": [-16.7, -15.2, -14.8], "axis_of_b_in_HSE06": "0.76 0.46 -0.46"}, {"nucleus": "⁷³Ge", "count": 3, "place_Å": "-0.79 -4.89 4.89", "from_the_nearest_atom_with_the_most_spin_Å": 6.01, "neighbours": "4 Ge at 2.44 to 2.45 Å", "spin_on_each_atom": {"HSE06": 0.011, "DD-PBE0": 0.01, "r²SCAN": 0.011, "PBEsol": 0.009, "PBEsol on the mesh": 0.008}, "spin_in_its_sphere_in_HSE06": {"s": 0.003, "p": 0.004}, "isotropic_a_MHz": {"HSE06": -12.9, "DD-PBE0": -13.3, "r²SCAN": -13.3, "PBEsol": -12.8, "PBEsol on the mesh": -11.6}, "axial_b_MHz": {"HSE06": -0.37, "DD-PBE0": -0.25, "r²SCAN": -0.35, "PBEsol": -0.19, "PBEsol on the mesh": -0.14}, "principal_values_in_HSE06_MHz": [-13.7, -12.6, -12.5], "axis_of_b_in_HSE06": "0.75 0.47 -0.47"}, {"nucleus": "⁷³Ge", "count": 3, "place_Å": "-0.79 6.46 -6.46", "from_the_nearest_atom_with_the_most_spin_Å": 10.39, "neighbours": "4 Ge at 2.44 to 2.45 Å", "spin_on_each_atom": {"HSE06": 0.01, "DD-PBE0": 0.009, "r²SCAN": 0.01, "PBEsol": 0.009, "PBEsol on the mesh": 0.008}, "spin_in_its_sphere_in_HSE06": {"s": 0.002, "p": 0.003}, "isotropic_a_MHz": {"HSE06": -10.1, "DD-PBE0": -11.2, "r²SCAN": -11.0, "PBEsol": -11.0, "PBEsol on the mesh": -10.7}, "axial_b_MHz": {"HSE06": -0.28, "DD-PBE0": -0.19, "r²SCAN": -0.28, "PBEsol": -0.14, "PBEsol on the mesh": -0.13}, "principal_values_in_HSE06_MHz": [-10.6, -9.81, -9.73], "axis_of_b_in_HSE06": "0.72 -0.49 0.49"}, {"nucleus": "⁷³Ge", "count": 3, "place_Å": "-0.79 -7.70 7.70", "from_the_nearest_atom_with_the_most_spin_Å": 9.9, "neighbours": "4 Ge at 2.44 to 2.45 Å", "spin_on_each_atom": {"HSE06": 0.006, "DD-PBE0": 0.007, "r²SCAN": 0.007, "PBEsol": 0.007, "PBEsol on the mesh": 0.006}, "spin_in_its_sphere_in_HSE06": {"s": 0.002, "p": 0.001}, "isotropic_a_MHz": {"HSE06": -8.15, "DD-PBE0": -10.1, "r²SCAN": -9.44, "PBEsol": -10.4, "PBEsol on the mesh": -9.54}, "axial_b_MHz": {"HSE06": -0.07, "DD-PBE0": -0.06, "r²SCAN": -0.08, "PBEsol": -0.05, "PBEsol on the mesh": -0.04}, "principal_values_in_HSE06_MHz": [-8.28, -8.09, -8.08], "axis_of_b_in_HSE06": "0.99 0.09 -0.09"}, {"nucleus": "⁷³Ge", "count": 3, "place_Å": "-0.79 -2.12 2.12", "from_the_nearest_atom_with_the_most_spin_Å": 2.47, "neighbours": "3 Ge at 2.43 to 2.46 Å and 1 As at 2.47 Å", "spin_on_each_atom": {"HSE06": 0.019, "DD-PBE0": 0.018, "r²SCAN": 0.018, "PBEsol": 0.016, "PBEsol on the mesh": 0.015}, "spin_in_its_sphere_in_HSE06": {"p": 0.004, "d": 0.002}, "isotropic_a_MHz": {"PBEsol": -6.47, "PBEsol on the mesh": -8.78}, "axial_b_MHz": {"HSE06": -0.61, "DD-PBE0": -0.59, "r²SCAN": -0.57, "PBEsol": -0.52, "PBEsol on the mesh": -0.42}, "principal_values_in_HSE06_MHz": [-3.17, -1.38, -1.3], "axis_of_b_in_HSE06": "0.62 0.55 -0.55"}], "agreement_between_methods": {"about": "Each is against HSE06. The overlap is 1 − Σ|s − s′|/Σ(|s| + |s′|) over all atoms, and is 1 where their spins are the same. The counts and the mean are over the shells above that have a principal value of 5 MHz or more in HSE06, and the mean is of the changes' sizes, in the principal value whose axis lies nearest to that of HSE06's largest.", "DD-PBE0": {"overlap_of_the_atoms'_spins": 0.82, "shells_with_the_same_sign_of_a": "7 of 7", "same_strongest_shell": true, "mean_change_in_the_largest_principal_value_percent": 17}, "r²SCAN": {"overlap_of_the_atoms'_spins": 0.93, "shells_with_the_same_sign_of_a": "7 of 7", "same_strongest_shell": true, "mean_change_in_the_largest_principal_value_percent": 7}, "PBEsol": {"overlap_of_the_atoms'_spins": 0.72, "shells_with_the_same_sign_of_a": "7 of 7", "same_strongest_shell": true, "mean_change_in_the_largest_principal_value_percent": 25}}, "host_crystal": {"space_group": "Fd-3m", "primitive_cell_Å": ["0.0000 2.8289 -2.8289", "-2.8285 -2.8288 0.0000", "0.0000 2.8289 2.8289"], "supercell_matrix": [[3, 6, 3], [3, 0, 3], [3, 0, -3]], "nearest_image_Å": 17}, "run_times": ["a rough start in PBEsol or PBEsol+U, an HSE06 relaxation, and the couplings in HSE06 and then in the three other methods, and in PBEsol on a mesh, in VASP (216 atoms): 19,065 s on 32 vCPUs (AMD EPYC)."]}